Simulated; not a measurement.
{"film": "amorphous InGaZnO₄ (cooled at 270 K/ps)", "defect": "an oxygen vacancy", "method": "Plane-wave PAW DFT in VASP 6.6.1, with the potentials In_d, Ga_d_GW, Zn, O and H, at 450 eV, in a periodic amorphous cell of about 72 metal atoms, made self-consistent at the one k-point (¼, ¼, ¼). Each run begins with a rough one in PBEsol, which in a charged cell gives a BRMIX warning, as it starts from neutral atoms. Every run is a single point at a structure that r²SCAN relaxed in our DFT code, in a cell that a learned potential had quenched. A defect's structure is a minimum from a search about one site. It needn't be the lowest there, nor its charge the stable one. The cell has one defect for about 100 O, and a uniform background cancels any charge. Its O are matched to the perfect film's by the least movement, which also names any vacant site, and a distance from the defect is from the nearest of that site and its H. r²SCAN and LAK are meta-GGAs, and HSE06 is a screened hybrid. A quadrupole coupling, as NMR sees it, is C_Q = eQV_zz/h, where V_zz is the largest principal value in size of the electric field gradient at the nucleus, with the atoms at rest and no spin. η is that tensor's asymmetry, from 0 to 1, and near 1 the sign of C_Q means little. Q is 2.85783 for ²H, −25.58 for ¹⁷O, 772 for ¹¹⁵In, 107 for ⁷¹Ga and 122 for ⁶⁷Zn, in mb (Pyykkö, Mol. Phys. 116, 1328, 2018), the last good to 8%. The cores are frozen, so their polarisation is left out. The atoms described are any H, any hydroxyl's O, the nearest metal to any H on metal and, where electrons are trapped, the nearby metal or pair of metals whose spheres gain most s electrons in r²SCAN. Beside an H, those must also match the metals that hold the electrons in our DFT code. If that leaves no O or no metal, the most changed one is added, which is that within 4 Å whose 1s level the defect moves most, up or down. In, Ga and Zn count as bonded to O within 2.65, 2.35 and 2.5 Å, and to H within 2.45, 2.2 and 2.25, and H to O within 1.3.", "film's_making": "The film is modelled by 8 cubic, periodic and stoichiometric cells of 168 atoms, with no surface and no hydrogen of their own. A learned potential cooled each from a melt, at 270 K/ps from 1,900 to 700 K, at no pressure. r²SCAN relaxed the cells to zero pressure, though a cube keeps a shear stress of about 1 GPa, and aged them: it put a vacancy (neutral, and +2) or a proton at each O, or a hydride beside each metal atom, relaxed, undid that and relaxed again, and kept any form that was over 0.04 eV lower with no O–O or metal–metal bond. A wider search can still find lower ones. A sputtered or ALD film isn't made so, and its structure may differ.", "known_errors": "Against PySCF's r²SCAN with all electrons in 11 small molecules, the gradients at In, Ga and Zn were on average 10 to 12% too small with the usual potentials, and 2 to 4% with semicore ones, which free the next s and p shells. With either they were about 4% too small at O, and 3% too large at H. In four cells of amorphous InGaZnO₄, semicore potentials raised In's by 10%, Ga's by 9% and Zn's by 4%. No value here is corrected for that. In five defects' cells with the usual potentials, a cutoff of 600 eV or four k-points moved an element's in r²SCAN by under 1% on average. No larger cell was tried, and no second code has repeated a film.", "lab_check": "Against seven measured couplings of Zn, Ga and O in crystalline oxides and hydroxides, r²SCAN's median miss was 20%, which misses our bar of 15%, LAK's 20% and HSE06's 18%. r²SCAN's were 20 to 26% too small at three Ga, 43% at the one Zn, and up to 17% too large at three O. With semicore potentials, which we tried afterwards, its median miss was 18%. We found none at In or H, or in a film.", "series": "Quadrupole couplings: oxygen vacancies in amorphous InGaZnO₄ (cooled at 270 K/ps)", "cell": {"name": "cell 7, site 73", "atoms_with_no_defect": "In24 Ga24 Zn24 O96", "side_Å": 12.9, "film's_density_g/cm³": 5.75}, "charge": "0", "metals_about_the_vacant_site_in_the_perfect_film": "In2Ga", "atoms_within_4_Å_of_the_defect_or_described_below,_by_their_numbers_in_this_cell,_xyz_in_Å": "the vacant site: 0.00 0.00 0.00; In 10: -0.51 -0.76 1.48; In 2: -1.19 1.66 -0.29; Ga 34: 0.30 -0.62 -2.25; O 148: 1.94 -0.05 -1.71; O 100: -1.03 0.67 -2.34; O 73: -0.87 -1.99 -1.75; O 82: 0.76 2.69 -1.10; O 157: 2.61 -0.71 1.39; Ga 25: 2.86 -1.01 -0.39; O 164: -2.25 -1.88 1.19; O 87: -3.07 0.66 -0.51; O 133: -0.46 2.90 1.23; Ga 37: 1.41 2.97 0.74; O 108: -0.94 0.25 3.30; O 109: 2.99 1.98 0.20; O 117: 2.22 -2.73 -0.81; O 88: 0.62 -2.38 2.65; In 17: -2.88 -0.69 -2.13; In 3: -1.86 -3.25 -0.31; In 16: 2.64 2.10 -1.95; Zn 63: 3.22 1.04 2.08", "about_this_form": ["This form is a minimum in r²SCAN, but not in HSE06. Relaxing it in HSE06 in our DFT code led to another structure, with a move of 0.6 Å. All values here, HSE06's included, are at r²SCAN's structure.", "In r²SCAN this form's highest filled level lies 0.3 to 0.7 eV under the conduction edge. "], "nuclei": [{"nucleus": "¹⁷O of atom 148", "is": "the most changed O within 4 Å", "neighbours_(and_how_many_O_each_metal_has)": "Ga at 1.82 Å (4 O), Ga at 1.88 Å (4 O), In at 2.28 Å (6 O)", "from_the_defect_Å": 2.59, "in_the_perfect_film": "Ga at 1.86 Å (4 O), Ga at 1.88 Å (5 O), In at 2.22 Å (6 O)", "moved_from_there_Å": 0.18, "in_the_perfect_film_in_r²SCAN": {"C_Q_MHz": 5.57, "η": 0.21}, "C_Q_MHz": {"r²SCAN": 5.88, "LAK": 5.55, "HSE06": 6.1}, "η": {"r²SCAN": 0.52, "LAK": 0.53, "HSE06": 0.51}}, {"nucleus": "¹¹⁵In of atom 10", "is": "a metal with a share of the trapped electrons", "neighbours": "O at 2.08, 2.13 and 2.29 Å; nearest metal In at 3.08 Å", "from_the_defect_Å": 1.74, "in_the_perfect_film": "O at 2.03, 2.04, 2.08 and 2.12 Å; nearest metal Ga at 3.22 Å", "moved_from_there_Å": 0.35, "s_electrons_gained_in_r²SCAN": 0.17, "in_the_perfect_film_in_r²SCAN": {"C_Q_MHz": 189, "η": 0.26}, "C_Q_MHz": {"r²SCAN": 253, "LAK": 258, "HSE06": 268}, "η": {"r²SCAN": 0.79, "LAK": 0.86, "HSE06": 0.83}}, {"nucleus": "¹¹⁵In of atom 2", "is": "a metal with a share of the trapped electrons", "neighbours": "O at 2.10, 2.14, 2.27, 2.28 and 2.35 Å; nearest metal Ga at 3.02 Å", "from_the_defect_Å": 2.06, "in_the_perfect_film": "O at 2.08, 2.13, 2.15, 2.23, 2.28 and 2.36 Å; nearest metal Ga at 2.97 Å", "moved_from_there_Å": 0.14, "s_electrons_gained_in_r²SCAN": 0.05, "in_the_perfect_film_in_r²SCAN": {"C_Q_MHz": 185, "η": 0.94}, "C_Q_MHz": {"r²SCAN": -227, "LAK": -219, "HSE06": -239}, "η": {"r²SCAN": 0.87, "LAK": 0.92, "HSE06": 0.87}}], "other_atoms_within_4_Å": {"columns": "the atom (and its neighbours), its distance from the defect in Å, C_Q in MHz in the perfect film in r²SCAN, the same here in r²SCAN, LAK and HSE06, and η here in r²SCAN", "rows": ["Ga 34 (4 O, was 5 O) 2.36 -17.0 -19.0 -19.1 -20.0 0.77", "O 100 (In2Ga2) 2.64 3.15 -2.52 -2.35 -2.63 0.81", "O 73 (In2Ga2) 2.79 1.30 2.10 1.96 2.18 0.87", "O 82 (In2GaZn) 3.01 -1.71 -1.44 -1.33 -1.57 0.81", "O 157 (Ga2Zn) 3.04 4.55 4.34 4.14 4.54 0.72", "Ga 25 (4 O) 3.06 20.1 15.9 15.9 16.4 0.42", "O 164 (In2Zn) 3.16 6.04 5.53 5.08 5.83 0.39", "O 87 (In2Ga) 3.18 5.17 5.53 5.14 5.77 0.27", "O 133 (In2Ga) 3.19 5.67 6.01 5.68 6.17 0.20", "Ga 37 (5 O) 3.37 13.2 12.3 12.4 12.8 0.35", "O 108 (In2Ga) 3.44 6.02 5.79 5.30 6.05 0.52", "O 109 (InGaZn2) 3.59 4.31 4.32 4.07 4.52 0.60", "O 117 (Ga2Zn) 3.61 5.01 5.20 4.94 5.32 0.84", "O 88 (In2Ga) 3.62 5.58 5.51 5.11 5.78 0.12", "In 17 (6 O) 3.65 -135 -179 -178 -190 0.22", "In 3 (6 O) 3.75 109 111 110 118 0.60", "In 16 (6 O) 3.89 -183 -209 -207 -221 0.75", "Zn 63 (5 O) 3.97 -15.4 -14.4 -14.7 -14.8 0.56"]}, "run_times": ["r²SCAN ground state, with core levels and field gradients, in VASP, 2 runs (167 to 168 atoms): 576 to 680 s each on 16 vCPUs (AMD EPYC, Intel Xeon).", "LAK ground state, with core levels and field gradients, in VASP (167 atoms): 881 s on 16 vCPUs (Intel Xeon).", "HSE06 ground state, with core levels and field gradients, in VASP (167 atoms): 3,507 s on 16 vCPUs (AMD EPYC)."]}